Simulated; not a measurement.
{"series": "Ions by the loss of Cl from InMe₃₋ₙClₙ, in the gas", "what_changes": "the number of Me ligands that Cl replaces, n", "about": "These values are gathered from the members' own records, and the series may have further members that aren't given here. A pair of members is compared in the methods that have both. The methods disagree on it if two put it in opposite orders, each by more than any stated margin, and it's otherwise too close to tell if one is within that margin. Signs are counted likewise. A percentage is null where the mean size is within the margin. Agreement between methods doesn't show that they're right.", "quantities": [{"quantity": "the threshold at 0 K of dissociative attachment, with the electron on what is lost, in eV", "methods_and_checks": ["A threshold is the least energy that an electron has to bring for the parts at rest, with no barrier or resonance calculated, and a negative one means that the step gives out energy. Single points in PySCF, in a triple-zeta basis with diffuse functions (quadruple zeta for CCSD(T)), on ωB97X-D3(BJ) structures, with a shared spin–orbit shift and, unless the value is vertical, zero-point energy. A member may never have been made. Each ion has the lowest form that any start reached. Other isomers weren't searched for, and may lie lower. Thresholds of attachment aren't checked against measurements."], "members": [{"member": "e⁻ + InMe2Cl → InMe2 + Cl⁻", "ωB97M-V": 0.77, "PBE0-D3(BJ)": 0.76, "r²SCAN-D4": 0.72, "B2GP-PLYP-D3(BJ)": 0.79, "CCSD(T)": 0.8}, {"member": "e⁻ + InMeCl2 → InMeCl + Cl⁻", "ωB97M-V": 0.39, "PBE0-D3(BJ)": 0.36, "r²SCAN-D4": 0.3, "B2GP-PLYP-D3(BJ)": 0.37, "CCSD(T)": 0.42}, {"member": "e⁻ + InCl3 → InCl2 + Cl⁻", "ωB97M-V": 0.1, "PBE0-D3(BJ)": 0.07, "r²SCAN-D4": 0.03, "B2GP-PLYP-D3(BJ)": 0.08, "CCSD(T)": 0.15}], "agreement": {"margin": 0.05, "all methods": {"on_each_member's_sign": {"agree": 2, "disagree": 0, "too_close_to_tell": 1}, "on_each_pair's_order": {"agree": 3, "disagree": 0}}, "PBE0-D3(BJ) against ωB97M-V": {"on_each_member's_sign": {"agree": 3, "disagree": 0}, "on_each_pair's_order": {"agree": 3, "disagree": 0}, "mean_difference": -0.0233, "mean_absolute_difference_as_percent_of_the_mean_size": 5.6, "mean_absolute_difference_in_changes_between_members_as_percent_of_their_mean_size": 3.0}, "r²SCAN-D4 against ωB97M-V": {"on_each_member's_sign": {"agree": 2, "disagree": 0, "too_close_to_tell": 1}, "on_each_pair's_order": {"agree": 3, "disagree": 0}, "mean_difference": -0.07, "mean_absolute_difference_as_percent_of_the_mean_size": 16.7, "mean_absolute_difference_in_changes_between_members_as_percent_of_their_mean_size": 6.0}, "B2GP-PLYP-D3(BJ) against ωB97M-V": {"on_each_member's_sign": {"agree": 3, "disagree": 0}, "on_each_pair's_order": {"agree": 3, "disagree": 0}, "mean_difference": -0.00667, "mean_absolute_difference_as_percent_of_the_mean_size": 4.8, "mean_absolute_difference_in_changes_between_members_as_percent_of_their_mean_size": 6.0}, "CCSD(T) against ωB97M-V": {"on_each_member's_sign": {"agree": 3, "disagree": 0}, "on_each_pair's_order": {"agree": 3, "disagree": 0}, "mean_difference": 0.0367, "mean_absolute_difference_as_percent_of_the_mean_size": 8.7, "mean_absolute_difference_in_changes_between_members_as_percent_of_their_mean_size": 3.0}}}, {"quantity": "the threshold at 0 K of dissociative ionisation, in eV", "methods_and_checks": ["A threshold is the least energy that an electron has to bring for the parts at rest, with no barrier or resonance calculated, and a negative one means that the step gives out energy. Single points in PySCF, in a triple-zeta basis with diffuse functions (quadruple zeta for CCSD(T)), on ωB97X-D3(BJ) structures, with a shared spin–orbit shift and, unless the value is vertical, zero-point energy. A member may never have been made. Each ion has the lowest form that any start reached. Other isomers weren't searched for, and may lie lower. The check that follows covers only the members that are marked as within it. On 16 measured thresholds of dissociative ionisation (of halomethanes, three hydrides and three carbonyls), ωB97M-V is off by a mean of 0.25 eV (2.1%), which passes the limit of 3% that was set beforehand, as do its trends."], "members": [{"member": "e⁻ + InMe2Cl → InMe2⁺ + Cl + 2 e⁻", "ωB97M-V": 10.17, "PBE0-D3(BJ)": 10.09, "r²SCAN-D4": 10.19, "B2GP-PLYP-D3(BJ)": 10.08, "CCSD(T)": 10.17}, {"member": "e⁻ + InMeCl2 → InMeCl⁺ + Cl + 2 e⁻", "ωB97M-V": 10.89, "PBE0-D3(BJ)": 10.82, "r²SCAN-D4": 10.91, "B2GP-PLYP-D3(BJ)": 10.8, "CCSD(T)": 10.89}, {"member": "e⁻ + InCl3 → InCl2⁺ + Cl + 2 e⁻", "ωB97M-V": 11.78, "PBE0-D3(BJ)": 11.73, "r²SCAN-D4": 11.84, "B2GP-PLYP-D3(BJ)": 11.72, "CCSD(T)": 11.8}], "agreement": {"margin": 0.05, "all methods": {"on_each_member's_sign": {"agree": 3, "disagree": 0}, "on_each_pair's_order": {"agree": 3, "disagree": 0}}, "PBE0-D3(BJ) against ωB97M-V": {"on_each_member's_sign": {"agree": 3, "disagree": 0}, "on_each_pair's_order": {"agree": 3, "disagree": 0}, "mean_difference": -0.0667, "mean_absolute_difference_as_percent_of_the_mean_size": 0.6, "mean_absolute_difference_in_changes_between_members_as_percent_of_their_mean_size": 1.9}, "r²SCAN-D4 against ωB97M-V": {"on_each_member's_sign": {"agree": 3, "disagree": 0}, "on_each_pair's_order": {"agree": 3, "disagree": 0}, "mean_difference": 0.0333, "mean_absolute_difference_as_percent_of_the_mean_size": 0.3, "mean_absolute_difference_in_changes_between_members_as_percent_of_their_mean_size": 2.5}, "B2GP-PLYP-D3(BJ) against ωB97M-V": {"on_each_member's_sign": {"agree": 3, "disagree": 0}, "on_each_pair's_order": {"agree": 3, "disagree": 0}, "mean_difference": -0.08, "mean_absolute_difference_as_percent_of_the_mean_size": 0.7, "mean_absolute_difference_in_changes_between_members_as_percent_of_their_mean_size": 1.9}, "CCSD(T) against ωB97M-V": {"on_each_member's_sign": {"agree": 3, "disagree": 0}, "on_each_pair's_order": {"agree": 3, "disagree": 0}, "mean_difference": 0.00667, "mean_absolute_difference_as_percent_of_the_mean_size": 0.1, "mean_absolute_difference_in_changes_between_members_as_percent_of_their_mean_size": 1.2}}}, {"quantity": "the threshold at 0 K of dissociative attachment, with the electron on what remains, in eV", "methods_and_checks": ["A threshold is the least energy that an electron has to bring for the parts at rest, with no barrier or resonance calculated, and a negative one means that the step gives out energy. Single points in PySCF, in a triple-zeta basis with diffuse functions (quadruple zeta for CCSD(T)), on ωB97X-D3(BJ) structures, with a shared spin–orbit shift and, unless the value is vertical, zero-point energy. A member may never have been made. Each ion has the lowest form that any start reached. Other isomers weren't searched for, and may lie lower. Thresholds of attachment aren't checked against measurements."], "members": [{"member": "e⁻ + InMe2Cl → InMe2⁻ + Cl", "ωB97M-V": 3.13, "PBE0-D3(BJ)": 3.12, "r²SCAN-D4": 3.13, "B2GP-PLYP-D3(BJ)": 3.06, "CCSD(T)": 3.0}, {"member": "e⁻ + InMeCl2 → InMeCl⁻ + Cl", "ωB97M-V": 1.86, "PBE0-D3(BJ)": 1.87, "r²SCAN-D4": 1.89, "B2GP-PLYP-D3(BJ)": 1.78, "CCSD(T)": 1.77}, {"member": "e⁻ + InCl3 → InCl2⁻ + Cl", "ωB97M-V": 0.38, "PBE0-D3(BJ)": 0.38, "r²SCAN-D4": 0.4, "B2GP-PLYP-D3(BJ)": 0.25, "CCSD(T)": 0.32}], "agreement": {"margin": 0.05, "all methods": {"on_each_member's_sign": {"agree": 3, "disagree": 0}, "on_each_pair's_order": {"agree": 3, "disagree": 0}}, "PBE0-D3(BJ) against ωB97M-V": {"on_each_member's_sign": {"agree": 3, "disagree": 0}, "on_each_pair's_order": {"agree": 3, "disagree": 0}, "mean_difference": 0.0, "mean_absolute_difference_as_percent_of_the_mean_size": 0.4, "mean_absolute_difference_in_changes_between_members_as_percent_of_their_mean_size": 0.7}, "r²SCAN-D4 against ωB97M-V": {"on_each_member's_sign": {"agree": 3, "disagree": 0}, "on_each_pair's_order": {"agree": 3, "disagree": 0}, "mean_difference": 0.0167, "mean_absolute_difference_as_percent_of_the_mean_size": 0.9, "mean_absolute_difference_in_changes_between_members_as_percent_of_their_mean_size": 1.1}, "B2GP-PLYP-D3(BJ) against ωB97M-V": {"on_each_member's_sign": {"agree": 3, "disagree": 0}, "on_each_pair's_order": {"agree": 3, "disagree": 0}, "mean_difference": -0.0933, "mean_absolute_difference_as_percent_of_the_mean_size": 5.2, "mean_absolute_difference_in_changes_between_members_as_percent_of_their_mean_size": 2.2}, "CCSD(T) against ωB97M-V": {"on_each_member's_sign": {"agree": 3, "disagree": 0}, "on_each_pair's_order": {"agree": 3, "disagree": 0}, "mean_difference": -0.0933, "mean_absolute_difference_as_percent_of_the_mean_size": 5.2, "mean_absolute_difference_in_changes_between_members_as_percent_of_their_mean_size": 2.5}}}]}